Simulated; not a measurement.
{"formula": "Ag4HgCl7", "space_group": "P-1", "property": "orbital make-up of the electronic states", "method": {"name": "r²SCAN+rVV10, with Löwdin's projections of the states", "program": "our DFT code", "known_error": "In our tests on 61 crystals, our DFT code and VASP agreed within 0.05 eV on a centre and 1 point on a share nine times in ten, but another choice of orbitals often changes a share by 10 to 60% of itself, and typically moves a centre by 0.1 eV, or by 0.3 for an early metal's d and 0.7 for a metal's p."}, "notes": ["Our DFT code projects the states on free atoms' orbitals, made orthogonal by Löwdin's method, and our own script averages over energy, so counts and shares are approximate.", "A shell's centre is the mean energy of the middle 80% of its filled states, over all its element's atoms, and its marks are the means around their 10% and 90% points. Its count includes its share of the bonds, so a formally empty shell has one too.", "Energies are from the Fermi level, and states are counted down to −12 eV, or −17 for Hg 5d and Cl 3p. A shell may have gaps between its marks, so its centre is a mean and needn't be a level. Weight in a distant band can pull a mark far out, and the centre too.", "Densities of states are of both spins, and are converged to about 5%, except beside narrow peaks and in dips. Those at the Fermi level are averaged over about 0.1 eV, so beside a steep edge they take in its tail.", "The rest of the states lies in shells that aren't named, such as most elements' outer s, or in no orbital, as between the atoms. Most metals' empty p shells aren't projected on, so their neighbours' counts and shares take in part of that weight.", "These states are calculated without spin–orbit coupling, which would split Hg 5d.", "The remaining notes are on the crystal's structure and ground state.", "By the formula's charges, there are holes on its Ag, its Hg or its anions, which r²SCAN+rVV10 may spread too far. So the real crystal may have moments or a gap, as most other salts with such holes do in our calculations."], "structure": {"cell": {"a": 3.79, "b": 6.516, "c": 11.859, "alpha": 77.38, "beta": 88.82, "gamma": 73.8}, "sites": [["Ag", "2i", 0.1465, 0.205, 0.5827], ["Ag", "2i", 0.4018, 0.6198, 0.7342], ["Hg", "1a", 0, 0, 0], ["Cl", "1h", 0.5, 0.5, 0.5], ["Cl", "2i", 0.0304, 0.3374, 0.783], ["Cl", "2i", 0.2092, 0.0936, 0.3604], ["Cl", "2i", 0.5039, 0.7651, 0.9294]], "relaxed_in": "r²SCAN+rVV10", "starting_structure": "a calculated one from the Alexandria database"}, "values": {"filled_shells": {"Ag 4d": {"electrons_per_atom": 9.8, "centre_eV": -2.42, "lower_mark_eV": -4.1, "upper_mark_eV": -0.9}, "Hg 5d": {"electrons_per_atom": 9.9, "centre_eV": -6.16, "lower_mark_eV": -7.0, "upper_mark_eV": -4.5}, "Cl 3p": {"electrons_per_atom": 5.5, "centre_eV": -2.95, "lower_mark_eV": -4.9, "upper_mark_eV": -0.7}}, "states_at_the_fermi_level_per_eV_per_atom": 0.36, "mean_states_per_eV_per_atom_in_ranges_from_the_fermi_level": {"−1.5 to 0 eV": 0.88, "−0.3 to 0 eV": 0.74, "0 to 0.3 eV": 0.28, "0 to 1.5 eV": 0.056}, "shares_at_the_fermi_level_percent": {"Cl 3p": 54, "Ag 4d": 44, "the rest": 1}, "states_at_the_fermi_level_per_eV_per_atom_of_its_element": {"Ag 4d": 0.48, "Hg 5d": 0.01, "Cl 3p": 0.34}}, "ground_state": {"method": "r²SCAN+rVV10", "program": "our DFT code", "energy_above_hull_meV_per_atom": 9, "magnetic_order": "none"}, "notes_on_the_results": {"notes": ["Within 1.5 eV of the Fermi level the density of states, per eV and atom and averaged over about 0.1 eV, is highest (1.11) at the lower end of that range. Within 1.5 eV of the Fermi level it is lowest (0.000) at +1.25 eV.", "The remaining notes are on the crystal's structure and ground state.", "The ground state's Fermi level lies about 0.3 eV below a gap of about 1.9 eV, with 1 hole between them for every 12 atoms."]}, "run_times": {"this_property": ["Our DFT code, r²SCAN+rVV10 single point with density of states (12 atoms, 180 k-points, 1,188-point k-mesh for the density of states): 52 s on 16 vCPUs (AMD EPYC)."]}}